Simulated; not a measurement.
{"material": "amorphous SiO₂/largely crystalline HfO₂ with an oxide layer of Nd, at 3.6×10¹⁴ cations/cm²", "family": "thinner and thicker dipole layers between amorphous silica and largely crystalline hafnia", "design": {"dopant": "Nd", "codopant": null, "share": 50, "cations": 4}, "added_cations_1e14_per_cm2": {"Nd": 3.63}, "method": "Learned potentials made this structure. NEP89 quenched the two films, and PET-MAD relaxed them, and then, with every mass set to 25 u, melted the middle of the stack at 5000 K, held it at 3200 K for 4.5 ps, cooled it to 1400 K in 9 ps and then to 100 K, and relaxed it. r²SCAN in our DFT code at 500 eV (PAW, Γ point, dipole correction) then relaxed it for up to 12 steps, towards 0.12 eV/Å. Atoms tagged 0 stayed where the potentials put them, and those tagged 2 moved as one body. The undoped stacks' and crystalline oxides' values were calculated beforehand in our DFT code, with the same PAW files. A threshold shift is the vacuum step of a blank, which is the same stack with a layer of HfO₂, less this stack's. The learned potential is poor for open 4f shells, so it melted La in place of Nd, and only the DFT relaxation tells the two apart. There Nd is trivalent, with its 4f electrons held in the core, so their levels are left out of the gap. The blank's layer has as many cations as this one. What HSE06 adds to the blank is taken from a blank with eight. No cell was tested for whether bonds still join the silica to the hafnia.", "check_against_measurements": "At this dose the method failed its check. With La, Al and Y, mean shifts from the blank were 0.165 V off, where predicting no shift gives 0.166, though the three came out in the measured order. From the stack with no layer, which wasn't the check's zero, they were 0.05 V off. The measured values were interpolated or scaled from other doses, and the other elements and quantities are unchecked at this one. No measured shift was compared for Nd.", "limits": "There is no silicon channel, gate metal or fixed charge, and the layer was put at the interface by hand. The potentials have no explicit long-range electrostatics. PET-MAD's energies favour large dipoles more than r²SCAN's do, so it probably exaggerates differences between layers. The slab's free faces can set its gap. The melt's height is fixed by an assumed volume for each oxide, which the added thickness mostly repeats.", "note": "This is one small glass. Its step scatters from glass to glass by 0.6 to 1.2 V, depending on the layer, so only the mean of many is a prediction. A state's shares are as our DFT code divides it among the atoms, and another division would give other shares.", "caution": "Some of these results are doubtful; see the notes after them.", "zero_of_the_shifts": "The blank only adds HfO₂ to HfO₂, which should shift nothing, yet its vacuum step lies 0.21 ± 0.05 V from that of the stack with no layer, for an unknown cause. So the zero of these shifts is unsure by about that much, and those from the blank were mostly more negative than the measured ones.", "threshold_shift_of_all_cells_V": {"mean": -0.3, "standard_error": 0.073, "cells": 127, "mean_from_the_stack_with_no_layer": -0.086}, "r2SCAN": {"vacuum_step_hafnia_less_silica_eV": -1.06, "slab_gap_eV": 4.328, "highest_filled_state_shares": {"O": 0.94, "Si": 0.01, "Hf": 0.01, "Nd": 0.05}, "lowest_empty_state_shares": {"O": 0.43, "Si": 0.0, "Hf": 0.57, "Nd": 0.0}, "threshold_shift_V": -1.311, "largest_force_left_eV_per_angstrom": 0.089, "dopants": {"Nd": {"effective_coordination_number": 4.78, "oxygen_bond_angstrom": 2.371, "share_of_its_oxygens_on_Si": 0.5, "share_of_its_oxygens_on_Hf": 0.56}}, "Si_O_Si_bridges": 44, "oxygens_on_one_Si": 8, "O_O_bonds": 0}, "structure_from_the_learned_potentials": {"cell_angstrom": [10.5, 10.5, 28.0], "elements": "O O Si O Si Si Si O O O O Si O O O O O O O Si O Si O Si O Si Si O O Si O Si O O O O O Si O O Si O Si Si O O Si O O O O Si Si O O O Si O Si O O O O O O O O Si O Si Si O O O O O Hf O O Hf Hf Hf O O Hf O O O O O Hf O O Hf Hf Hf Hf O O O O O Hf O Hf O O O Hf O O O O O O O Hf Hf Hf Hf Hf O Hf Hf O O O O O O Hf O O Hf O O O Hf O O Hf O O O O O Nd Nd O O Nd Nd O O", "tags": "1010111001001001011010101001001001000011101110100000010011100111011000101121211111112112222112121211112112212112222211111121211111112111122111111111111111", "positions_angstrom": [[3.2, 9.602, 12.46], [4.858, 1.587, 7.482], [5.052, 6.986, 9.338], [4.294, 5.002, 6.56], [1.76, 2.692, 13.434], [2.218, 1.211, 10.888], [1.753, 9.032, 12.024], [9.667, 4.363, 5.964], [8.791, 8.791, 8.108], [3.488, 1.218, 9.839], [9.619, 6.216, 7.628], [8.195, 3.984, 6.585], [4.356, 6.244, 10.575], [8.882, 0.385, 5.013], [7.023, 5.058, 6.229], [10.101, 4.226, 10.103], [2.601, 3.229, 5.749], [1.241, 2.369, 10.295], [7.91, 2.696, 10.508], [2.325, 1.642, 5.849], [0.667, 8.863, 13.203], [7.65, 1.052, 5.859], [4.52, 0.169, 14.416], [9.894, 7.629, 8.364], [7.4, 10.049, 14.583], [5.708, 5.776, 6.817], [1.197, 8.036, 6.088], [9.554, 6.234, 12.369], [0.794, 8.129, 7.686], [0.125, 5.529, 6.534], [5.805, 8.305, 9.919], [8.999, 10.402, 8.114], [2.305, 1.253, 7.452], [2.08, 7.512, 11.445], [0.942, 1.291, 5.107], [7.701, 0.554, 7.411], [5.988, 5.991, 8.405], [3.509, 1.893, 8.359], [6.934, 0.085, 10.796], [7.847, 8.027, 11.425], [2.994, 6.132, 11.445], [0.524, 9.231, 5.236], [6.577, 8.999, 11.159], [4.37, 9.314, 13.504], [0.765, 3.723, 12.522], [8.339, 3.732, 8.182], [0.948, 3.852, 10.891], [3.242, 3.494, 8.369], [4.696, 9.592, 6.925], [5.389, 7.23, 6.155], [7.774, 2.646, 5.806], [4.857, 0.524, 6.224], [4.173, 8.086, 6.833], [7.956, 5.447, 10.428], [3.883, 7.493, 8.327], [3.593, 0.827, 5.24], [8.534, 4.041, 9.762], [3.362, 5.765, 12.97], [8.834, 6.76, 11.052], [1.544, 5.079, 7.194], [6.196, 0.616, 5.326], [8.752, 1.05, 12.295], [2.068, 5.0, 10.703], [9.89, 7.329, 9.946], [0.556, 6.672, 5.468], [9.207, 0.515, 9.592], [4.677, 5.832, 16.192], [10.387, 0.167, 5.593], [2.803, 8.039, 5.972], [2.924, 4.26, 6.964], [8.278, 1.088, 10.777], [10.269, 0.291, 7.204], [5.14, 2.721, 19.684], [8.597, 0.944, 20.195], [6.197, 4.436, 21.163], [5.822, 0.698, 16.952], [1.922, 6.183, 22.14], [5.119, 6.163, 19.706], [3.26, 7.86, 18.367], [1.745, 6.296, 18.327], [6.689, 6.359, 16.387], [1.836, 2.57, 18.305], [3.356, 0.927, 18.373], [8.614, 7.892, 20.173], [9.608, 0.934, 21.918], [7.684, 2.607, 18.482], [2.344, 2.212, 16.483], [6.196, 0.936, 21.17], [8.394, 2.684, 22.264], [3.252, 7.934, 22.101], [7.085, 6.189, 20.545], [7.899, 9.657, 18.528], [1.972, 6.709, 16.357], [1.923, 9.68, 22.143], [4.196, 7.933, 20.278], [7.086, 2.685, 20.545], [4.57, 4.586, 14.328], [8.392, 6.178, 22.26], [5.085, 2.783, 15.606], [8.265, 7.843, 16.435], [0.834, 0.864, 18.95], [0.764, 8.001, 18.952], [9.609, 4.434, 21.905], [2.836, 9.68, 16.5], [3.879, 1.01, 16.288], [3.248, 0.932, 22.091], [0.171, 2.676, 21.202], [8.464, 0.925, 16.535], [7.086, 9.686, 20.548], [8.586, 4.427, 20.146], [2.666, 6.234, 20.293], [8.391, 9.68, 22.271], [0.17, 6.182, 21.204], [0.17, 9.68, 21.213], [6.195, 7.936, 21.172], [0.883, 4.429, 22.978], [4.114, 4.439, 20.236], [4.213, 0.933, 20.264], [6.935, 2.42, 16.444], [8.883, 4.444, 18.128], [3.753, 7.719, 16.318], [7.534, 4.416, 16.599], [9.608, 7.934, 21.914], [9.303, 7.93, 18.221], [3.25, 4.436, 22.09], [4.022, 8.041, 14.378], [10.292, 2.953, 17.98], [2.696, 9.666, 20.26], [7.712, 2.428, 14.604], [5.695, 3.662, 13.047], [7.126, 9.665, 16.476], [5.18, 9.674, 19.716], [0.882, 0.934, 22.987], [9.389, 0.929, 18.302], [5.709, 8.207, 16.723], [6.551, 5.838, 14.486], [2.669, 4.458, 18.502], [1.922, 2.681, 22.138], [0.881, 7.929, 22.985], [7.605, 6.223, 18.474], [1.791, 9.669, 18.31], [2.765, 3.63, 14.258], [10.239, 5.935, 18.018], [2.699, 2.643, 20.289], [1.422, 10.277, 10.969], [5.688, 9.19, 12.515], [9.679, 0.156, 14.261], [0.873, 6.348, 14.062], [10.293, 9.676, 17.444], [2.68, 1.836, 12.325], [6.199, 1.434, 13.219], [8.232, 4.547, 13.612], [0.784, 1.69, 14.187], [9.821, 5.275, 14.946]]}, "structure_after_r2SCAN": {"cell_angstrom": [10.5, 10.5, 28.0], "elements": "O O Si O Si Si Si O O O O Si O O O O O O O Si O Si O Si O Si Si O O Si O Si O O O O O Si O O Si O Si Si O O Si O O O O Si Si O O O Si O Si O O O O O O O O Si O Si Si O O O O O Hf O O Hf Hf Hf O O Hf O O O O O Hf O O Hf Hf Hf Hf O O O O O Hf O Hf O O O Hf O O O O O O O Hf Hf Hf Hf Hf O Hf Hf O O O O O O Hf O O Hf O O O Hf O O Hf O O O O O Nd Nd O O Nd Nd O O", "tags": "1010111001001001011010101001001001000011101110100000010011100111011000101121211111112112222112121211112112212112222211111121211111112111122111111111111111", "positions_angstrom": [[3.303, 9.39, 12.328], [4.858, 1.587, 7.482], [5.066, 6.99, 9.325], [4.294, 5.002, 6.56], [1.847, 2.546, 13.411], [2.225, 1.058, 10.842], [1.813, 8.876, 11.988], [9.667, 4.363, 5.964], [8.791, 8.791, 8.108], [3.501, 1.15, 9.804], [9.619, 6.216, 7.628], [8.195, 3.984, 6.585], [4.411, 6.263, 10.589], [8.882, 0.385, 5.013], [7.023, 5.058, 6.229], [10.188, 4.169, 10.08], [2.601, 3.229, 5.749], [1.245, 2.236, 10.28], [8.02, 2.663, 10.509], [2.325, 1.642, 5.849], [0.773, 8.779, 13.218], [7.65, 1.052, 5.859], [4.641, 0.016, 14.254], [9.894, 7.629, 8.364], [7.54, 9.848, 14.464], [5.708, 5.776, 6.817], [1.197, 8.036, 6.088], [9.647, 6.149, 12.359], [0.794, 8.129, 7.686], [0.125, 5.529, 6.534], [5.883, 8.299, 9.823], [8.999, 10.402, 8.114], [2.305, 1.253, 7.452], [2.058, 7.31, 11.493], [0.942, 1.291, 5.107], [7.701, 0.554, 7.411], [5.988, 5.991, 8.405], [3.509, 1.893, 8.359], [7.038, 0.055, 10.709], [7.936, 7.979, 11.362], [3.059, 5.989, 11.435], [0.524, 9.231, 5.236], [6.694, 8.96, 11.046], [4.499, 9.169, 13.354], [0.899, 3.647, 12.492], [8.339, 3.732, 8.182], [1.038, 3.745, 10.849], [3.242, 3.494, 8.369], [4.696, 9.592, 6.925], [5.389, 7.23, 6.155], [7.774, 2.646, 5.806], [4.857, 0.524, 6.224], [4.173, 8.086, 6.833], [8.043, 5.407, 10.411], [3.883, 7.493, 8.327], [3.593, 0.827, 5.24], [8.611, 4.01, 9.753], [3.423, 5.566, 12.943], [8.923, 6.699, 11.051], [1.544, 5.079, 7.194], [6.196, 0.616, 5.326], [8.861, 0.946, 12.238], [2.192, 4.853, 10.629], [9.962, 7.299, 9.939], [0.556, 6.672, 5.468], [9.313, 0.51, 9.563], [4.952, 5.561, 16.003], [10.387, 0.167, 5.593], [2.803, 8.039, 5.972], [2.924, 4.26, 6.964], [8.375, 1.06, 10.738], [10.269, 0.291, 7.204], [5.494, 2.401, 19.498], [8.946, 0.62, 20.02], [6.55, 4.114, 20.981], [6.104, 0.415, 16.833], [2.275, 5.861, 21.958], [5.474, 5.839, 19.516], [3.584, 7.526, 18.177], [2.074, 5.985, 18.142], [6.984, 6.077, 16.223], [2.136, 2.275, 18.163], [3.659, 0.635, 18.228], [8.966, 7.582, 19.996], [9.96, 0.612, 21.735], [8.037, 2.277, 18.314], [2.629, 1.927, 16.343], [6.548, 0.614, 20.988], [8.746, 2.362, 22.082], [3.605, 7.612, 21.919], [7.438, 5.867, 20.362], [8.218, 9.345, 18.36], [2.23, 6.444, 16.146], [2.275, 9.358, 21.961], [4.543, 7.609, 20.093], [7.439, 2.363, 20.363], [4.769, 4.303, 14.216], [8.744, 5.856, 22.078], [5.374, 2.489, 15.446], [8.553, 7.578, 16.256], [1.147, 0.557, 18.808], [1.089, 7.683, 18.786], [9.962, 4.112, 21.722], [3.143, 9.39, 16.363], [4.163, 0.737, 16.171], [3.601, 0.61, 21.908], [0.524, 2.354, 21.019], [8.77, 0.604, 16.363], [7.438, 9.364, 20.366], [8.946, 4.118, 19.951], [3.016, 5.915, 20.113], [8.744, 9.358, 22.088], [0.523, 5.86, 21.022], [0.522, 9.358, 21.031], [6.548, 7.614, 20.989], [1.235, 4.107, 22.795], [4.457, 4.119, 20.056], [4.565, 0.611, 20.09], [7.219, 2.125, 16.315], [9.213, 4.15, 17.924], [4.032, 7.441, 16.125], [7.746, 4.113, 16.502], [9.96, 7.612, 21.731], [9.628, 7.616, 18.041], [3.603, 4.114, 21.907], [4.29, 7.856, 14.205], [10.609, 2.648, 17.815], [3.046, 9.338, 20.081], [8.008, 2.181, 14.495], [5.882, 3.413, 12.919], [7.383, 9.365, 16.345], [5.528, 9.351, 19.534], [1.235, 0.612, 22.804], [9.718, 0.636, 18.129], [5.981, 7.91, 16.567], [6.871, 5.565, 14.341], [3.0, 4.15, 18.326], [2.274, 2.359, 21.956], [1.234, 7.607, 22.803], [7.963, 5.948, 18.293], [2.098, 9.364, 18.159], [2.974, 3.384, 14.178], [10.576, 5.624, 17.858], [3.054, 2.338, 20.122], [1.469, 10.096, 10.904], [5.818, 9.168, 12.388], [9.792, 0.055, 14.157], [1.015, 6.201, 13.994], [10.619, 9.371, 17.288], [2.662, 1.615, 12.3], [6.406, 1.204, 13.206], [8.512, 4.276, 13.514], [0.793, 1.67, 14.198], [10.033, 4.988, 14.915]]}, "notes_on_the_results": {"known_limit": "Where our DFT code holds a lanthanide's 4f shell in the core, it uses pslibrary's PAW files with an added f projector. That projector was set by agreement with VASP, so a repeat in VASP isn't wholly independent. "}, "run_times": ["melt and quench of 2 cells with the learned potential PET-MAD, 64 runs (154 atoms): 2,499 to 5,071 s each on 4 vCPUs (AMD EPYC, Intel Xeon).", "r²SCAN relaxation in our DFT code, 127 runs (154 atoms): 107 to 627 s each on 16 vCPUs (AMD EPYC, Intel Xeon).", "HSE06 single point in our DFT code, 4 runs (154 atoms): 523 to 857 s each on 16 vCPUs (AMD EPYC, Intel Xeon)."]}